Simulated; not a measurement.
{"formula": "Rh2TaGe", "space_group": "Cmcm", "property": "plasma frequency and Fermi velocity", "method": {"name": "r²SCAN", "program": "The DFT code and BoltzTraP2 26.3.1", "known_error": "In our tests on 28 metals, its plasma frequencies missed the measured ones by 13% in the median and were mostly too high, most of all in the magnets Fe and FeSn, at 1.7 and 2.6 times the measured."}, "notes": ["BoltzTraP2 interpolated the bands from 306 irreducible k-points. The sums over the Fermi surface are at 300 K, without spin–orbit coupling. The plasma frequency is Drude's, unscreened. All electrons are taken to have one mean free path λ, which isn't calculated. Correlations that make electrons heavier are left out."], "values": {"plasma_frequency_eV": 3.75, "rms_fermi_velocity_1e5_m_per_s": 5.14, "resistivity_times_mean_free_path_1e-16_ohm_m2": 18.5, "lowest_plasma_frequency_eV": 2.37, "highest_plasma_frequency_eV": 4.6, "resistivity_times_mean_free_path_along_best_axis_1e-16_ohm_m2": 12.1, "resistivity_times_mean_free_path_along_worst_axis_1e-16_ohm_m2": 46.5}, "structure": {"cell": {"a": 3.402, "b": 10.249, "c": 6.97}, "sites": [["Rh", "8f", 0, 0.1268, 0.0501], ["Ta", "4c", 0, 0.4673, 0.25], ["Ge", "4c", 0, 0.7453, 0.25]], "relaxed_in": "r²SCAN", "starting_structure": "a calculated one from the Alexandria database"}, "ground_state": {"method": "r²SCAN", "program": "dft", "energy_above_hull_meV_per_atom": 69, "magnetic_order": "none"}, "notes_on_the_results": {"notes": ["The plasma frequency is 4.60 eV along a, 3.93 along c and 2.37 along b, with a root mean square of 3.75. On their own k-mesh, these sums have 0.31 states per eV and atom at the Fermi level.", "The resistivity times λ is 12.1 × 10⁻¹⁶ Ω m² along a, 17.1 along c and 46.5 along b, with a harmonic mean of 18.5."]}, "run_times": {"this_property": ["r²SCAN single point with band energies (8 atoms, 400 k-points, bands at 120 k-points): 27 s on 4 vCPUs (Intel Xeon).", "r²SCAN single point with band energies, 2 runs (8 atoms, 400 k-points): 8 s (bands at 320 k-points) and 24 s (bands at 306 k-points) on 16 vCPUs.", "BoltzTraP2, band interpolation and Boltzmann transport, 2 runs (8 atoms, 5 bands): 5 s (120 irreducible k-points) and 6 s (306 irreducible k-points) on 4 vCPUs (AMD EPYC).", "Together these used 11 vCPU-minutes."]}}